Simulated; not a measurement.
{"material": "amorphous SiO₂/largely crystalline HfO₂ with an oxide layer of 50% Al and 50% Mg, at 3.6×10¹⁴ cations/cm²", "family": "thinner and thicker dipole layers between amorphous silica and largely crystalline hafnia", "design": {"dopant": "Mg", "codopant": "Al", "share": 50, "cations": 4}, "added_cations_1e14_per_cm2": {"Al": 1.81, "Mg": 1.81}, "method": "Learned potentials made this structure. NEP89 quenched the two films, and PET-MAD relaxed them, and then, with every mass set to 25 u, melted the middle of the stack at 5000 K, held it at 3200 K for 4.5 ps, cooled it to 1400 K in 9 ps and then to 100 K, and relaxed it. r²SCAN at 500 eV (PAW, Γ point, dipole correction) then relaxed it for up to 12 steps, towards 0.12 eV/Å. Atoms tagged 0 stayed where the potentials put them, and those tagged 2 moved as one body. The undoped stacks' and crystalline oxides' values were calculated beforehand in the DFT code, with the same PAW files. A threshold shift is the vacuum step of a blank, which is the same stack with a layer of HfO₂, less this stack's. The blank's layer has as many cations as this one. What HSE06 adds to the blank is taken from a blank with eight. No cell was tested for whether bonds still join the silica to the hafnia.", "check_against_measurements": "At this dose the method failed its check. With La, Al and Y, mean shifts from the blank were 0.165 V off, where predicting no shift gives 0.166, though the three came out in the measured order. From the stack with no layer, which wasn't the check's zero, they were 0.05 V off. The measured values were interpolated or scaled from other doses, and the other elements and quantities are unchecked at this one. Measured with Al alone, in other stacks: +40 mV for each 10¹⁴/cm² (Suarez-Segovia et al., IEEE Electron Device Letters), and +0.12 V for 0.56 nm of its oxide (Zheng et al., IEEE Transactions on Electron Devices, 2022). Measured with Mg alone, in other stacks: −0.2 V (Ritzenthaler et al., ICICDT 2015) and −0.5 V (Sato et al., VLSI Symposium 2008), both at unknown doses.", "limits": "There is no silicon channel, gate metal or fixed charge, and the layer was put at the interface by hand. The potentials have no explicit long-range electrostatics. PET-MAD's energies favour large dipoles more than r²SCAN's do, so it probably exaggerates differences between layers. The slab's free faces can set its gap. The melt's height is fixed by an assumed volume for each oxide, which the added thickness mostly repeats.", "note": "This is one small glass. Its step scatters from glass to glass by 0.6 to 1.2 V, depending on the layer, so only the mean of many is a prediction. A state's shares are as the DFT code divides it among the atoms, and another division would give other shares.", "zero_of_the_shifts": "The blank only adds HfO₂ to HfO₂, which should shift nothing, yet its vacuum step lies 0.21 ± 0.05 V from that of the stack with no layer, for an unknown cause. So the zero of these shifts is unsure by about that much, and those from the blank were mostly more negative than the measured ones. This layer's mean shift is negative from the blank and positive from the stack with no layer, so the calculation doesn't show which way it moves a threshold.", "threshold_shift_of_all_cells_V": {"mean": -0.054, "standard_error": 0.075, "cells": 126, "mean_from_the_stack_with_no_layer": 0.156}, "r2SCAN": {"vacuum_step_hafnia_less_silica_eV": -2.567, "slab_gap_eV": 3.595, "highest_filled_state_shares": {"O": 0.95, "Si": 0.04, "Hf": 0.0, "Mg": 0.01, "Al": 0.0}, "lowest_empty_state_shares": {"O": 0.4, "Si": 0.0, "Hf": 0.6, "Mg": 0.0, "Al": 0.0}, "threshold_shift_V": 0.952, "largest_force_left_eV_per_angstrom": 0.084, "dopants": {"Al": {"effective_coordination_number": 3.96, "oxygen_bond_angstrom": 1.745, "share_of_its_oxygens_on_Si": 0.62, "share_of_its_oxygens_on_Hf": 0.38}, "Mg": {"effective_coordination_number": 3.59, "oxygen_bond_angstrom": 2.048, "share_of_its_oxygens_on_Si": 0.5, "share_of_its_oxygens_on_Hf": 0.62}}, "Si_O_Si_bridges": 44, "oxygens_on_one_Si": 8, "O_O_bonds": 0}, "structure_from_the_learned_potentials": {"cell_angstrom": [10.5, 10.5, 27.0], "elements": "O O Si O O O O Si O O O Si O O O Si O Si Si O O O O O O O Si O Si Si O O O Si O O Si O Si O Si O O O O Si O O Si O Si O O O O Si O O Si O O Si Si O O Si Si O Si Si O O O O Hf O O O O O O O O O Hf Hf O Hf Hf O O Hf O Hf O O O Hf O Hf Hf O O O O O O Hf Hf O O O Hf Hf O O Hf O Hf O O Hf O O O Hf O O O O Hf Hf O Hf O O O Hf O O O O Hf Hf Mg O O O O O Al Al Mg", "tags": "100010011000011001001011001001101010111110011001111100111000010011110011221211122212221211122112112121212221221112121211222212211112221121112121111111111", "positions_angstrom": [[6.35, 9.063, 9.743], [10.329, 9.98, 5.288], [3.38, 1.358, 5.991], [6.757, 5.049, 8.185], [0.582, 9.357, 9.879], [6.169, 8.656, 5.488], [4.841, 9.188, 7.67], [3.417, 9.09, 11.491], [2.832, 7.805, 14.714], [3.032, 5.545, 5.063], [8.821, 7.913, 5.364], [7.364, 7.682, 6.031], [7.902, 3.769, 6.216], [8.695, 5.927, 12.35], [3.196, 1.902, 10.23], [0.332, 0.782, 6.106], [10.494, 8.426, 7.396], [4.23, 2.071, 8.977], [10.331, 9.633, 8.486], [9.469, 2.91, 8.212], [9.103, 4.926, 9.957], [4.723, 3.605, 8.812], [5.049, 5.93, 10.04], [5.347, 0.897, 9.223], [10.488, 4.592, 6.508], [1.016, 7.548, 5.097], [10.068, 3.744, 9.471], [3.54, 8.05, 5.725], [9.413, 3.357, 6.652], [4.704, 6.307, 11.582], [0.179, 6.873, 10.811], [0.295, 0.471, 7.71], [10.335, 2.732, 10.688], [10.304, 8.426, 5.766], [1.294, 3.965, 12.539], [1.853, 0.997, 5.671], [0.459, 8.424, 11.208], [4.393, 7.871, 11.875], [3.057, 1.476, 11.785], [2.93, 4.503, 14.471], [0.403, 2.62, 12.195], [9.912, 2.078, 5.784], [6.963, 6.157, 5.728], [6.544, 3.802, 10.69], [0.927, 4.508, 8.975], [3.625, 4.202, 5.829], [1.872, 6.428, 7.228], [1.919, 8.605, 11.869], [7.698, 8.465, 9.092], [3.69, 9.397, 9.924], [5.856, 4.581, 9.491], [9.739, 8.773, 12.222], [3.558, 1.579, 7.598], [3.666, 2.724, 5.14], [3.705, 2.743, 12.63], [5.052, 9.797, 9.136], [3.71, 0.045, 12.203], [4.324, 0.111, 5.524], [2.386, 6.914, 5.745], [5.187, 4.408, 6.196], [7.48, 7.823, 7.631], [9.011, 8.809, 13.693], [4.714, 9.126, 6.069], [2.556, 3.998, 7.052], [8.199, 7.346, 10.129], [9.155, 6.26, 10.852], [2.881, 4.13, 12.89], [1.485, 1.398, 12.197], [6.7, 4.818, 6.574], [1.29, 4.928, 7.464], [5.939, 5.911, 12.499], [8.755, 9.684, 8.898], [6.595, 5.887, 21.873], [1.345, 8.641, 20.112], [3.253, 3.564, 16.34], [1.336, 5.914, 19.921], [3.151, 10.139, 18.189], [10.125, 2.027, 18.03], [7.655, 7.899, 14.056], [4.849, 8.643, 20.1], [4.847, 0.668, 19.915], [6.595, 0.637, 21.868], [8.561, 10.324, 13.869], [3.092, 5.889, 21.867], [10.098, 9.761, 20.41], [8.343, 1.924, 21.505], [4.713, 2.291, 15.949], [8.344, 7.173, 21.502], [1.508, 0.994, 17.798], [3.222, 2.205, 18.005], [3.066, 5.058, 17.992], [4.845, 1.926, 21.499], [4.844, 3.392, 20.11], [4.871, 0.996, 17.655], [6.581, 4.782, 18.383], [10.095, 8.326, 21.937], [6.932, 7.012, 17.158], [8.436, 0.821, 17.711], [6.593, 8.329, 21.924], [5.039, 5.975, 17.757], [4.844, 7.178, 21.494], [7.08, 4.798, 14.338], [6.592, 3.078, 21.934], [8.883, 1.854, 15.847], [1.341, 3.389, 20.109], [10.092, 5.884, 21.873], [8.351, 8.638, 20.112], [10.37, 8.819, 16.628], [10.09, 4.508, 20.402], [10.091, 3.076, 21.93], [9.81, 7.134, 17.638], [10.145, 4.642, 18.289], [8.32, 5.749, 17.837], [3.091, 4.509, 20.402], [10.188, 10.043, 18.286], [3.098, 8.328, 21.924], [3.127, 8.945, 16.183], [10.098, 0.636, 21.881], [10.168, 3.362, 16.534], [1.689, 7.811, 17.175], [3.092, 3.078, 21.929], [3.098, 9.761, 20.398], [8.35, 0.662, 19.924], [4.846, 5.913, 19.917], [4.6, 7.782, 17.061], [1.343, 1.925, 21.501], [3.099, 0.637, 21.866], [6.741, 1.941, 17.471], [8.368, 9.631, 16.51], [6.496, 9.949, 18.226], [6.612, 3.368, 15.674], [6.595, 4.51, 20.404], [8.341, 3.385, 20.11], [1.342, 7.175, 21.501], [6.957, 2.299, 13.979], [0.902, 5.132, 16.065], [8.342, 5.912, 19.92], [1.15, 6.053, 17.823], [3.408, 5.408, 12.064], [1.395, 10.199, 16.221], [1.34, 0.666, 19.92], [1.473, 2.481, 16.223], [6.601, 9.761, 20.399], [6.472, 8.861, 16.548], [1.833, 6.21, 14.612], [8.355, 4.331, 16.46], [9.742, 2.435, 13.27], [4.927, 10.111, 16.069], [10.136, 8.243, 14.748], [5.038, 4.741, 16.237], [7.367, 6.276, 13.435], [8.533, 1.5, 14.11], [6.703, 3.802, 12.572]]}, "structure_after_r2SCAN": {"cell_angstrom": [10.5, 10.5, 27.0], "elements": "O O Si O O O O Si O O O Si O O O Si O Si Si O O O O O O O Si O Si Si O O O Si O O Si O Si O Si O O O O Si O O Si O Si O O O O Si O O Si O O Si Si O O Si Si O Si Si O O O O Hf O O O O O O O O O Hf Hf O Hf Hf O O Hf O Hf O O O Hf O Hf Hf O O O O O O Hf Hf O O O Hf Hf O O Hf O Hf O O Hf O O O Hf O O O O Hf Hf O Hf O O O Hf O O O O Hf Hf Mg O O O O O Al Al Mg", "tags": "100010011000011001001011001001101010111110011001111100111000010011110011221211122212221211122112112121212221221112121211222212211112221121112121111111111", "positions_angstrom": [[6.36, 9.05, 9.743], [10.329, 9.98, 5.288], [3.38, 1.358, 5.991], [6.757, 5.049, 8.185], [0.668, 9.392, 9.833], [6.169, 8.656, 5.488], [4.841, 9.188, 7.67], [3.47, 9.157, 11.467], [3.473, 8.098, 14.644], [3.032, 5.545, 5.063], [8.821, 7.913, 5.364], [7.364, 7.682, 6.031], [7.902, 3.769, 6.216], [8.782, 6.002, 12.36], [3.213, 1.86, 10.184], [0.332, 0.782, 6.106], [10.494, 8.426, 7.396], [4.26, 2.062, 8.952], [10.331, 9.633, 8.486], [9.469, 2.91, 8.212], [9.17, 4.884, 10.064], [4.723, 3.605, 8.812], [5.075, 5.99, 9.998], [5.404, 0.911, 9.187], [10.488, 4.592, 6.508], [1.016, 7.548, 5.097], [10.117, 3.729, 9.464], [3.54, 8.05, 5.725], [9.413, 3.357, 6.652], [4.92, 6.467, 11.532], [0.232, 6.946, 10.81], [0.295, 0.471, 7.71], [10.524, 2.73, 10.656], [10.304, 8.426, 5.766], [1.691, 4.054, 12.359], [1.853, 0.997, 5.671], [0.533, 8.501, 11.172], [4.489, 7.987, 11.821], [3.21, 1.498, 11.753], [3.442, 4.446, 14.375], [0.693, 2.773, 12.126], [9.912, 2.078, 5.784], [6.963, 6.157, 5.728], [6.569, 3.964, 10.754], [0.936, 4.543, 8.976], [3.625, 4.202, 5.829], [1.872, 6.428, 7.228], [1.981, 8.653, 11.873], [7.709, 8.457, 9.088], [3.701, 9.467, 9.901], [5.857, 4.607, 9.49], [9.788, 8.95, 12.118], [3.558, 1.579, 7.598], [3.666, 2.724, 5.14], [4.001, 2.743, 12.469], [5.082, 9.813, 9.117], [3.829, 0.071, 12.205], [4.324, 0.111, 5.524], [2.386, 6.914, 5.745], [5.187, 4.408, 6.196], [7.48, 7.823, 7.631], [9.28, 9.249, 13.635], [4.714, 9.126, 6.069], [2.556, 3.998, 7.052], [8.229, 7.324, 10.106], [9.236, 6.296, 10.833], [3.251, 4.129, 12.806], [1.664, 1.474, 12.258], [6.7, 4.818, 6.574], [1.29, 4.928, 7.464], [6.246, 6.287, 12.387], [8.772, 9.675, 8.936], [7.209, 6.299, 21.745], [1.959, 9.053, 19.984], [3.732, 3.924, 16.378], [1.951, 6.325, 19.793], [3.75, 10.496, 18.071], [10.698, 2.418, 17.98], [7.939, 8.335, 14.13], [5.463, 9.054, 19.973], [5.462, 1.079, 19.788], [7.21, 1.048, 21.74], [8.8, 10.76, 13.722], [3.707, 6.3, 21.739], [10.712, 10.172, 20.282], [8.957, 2.336, 21.378], [5.274, 2.719, 15.967], [8.958, 7.584, 21.375], [2.072, 1.318, 17.68], [3.764, 2.546, 17.961], [3.647, 5.427, 18.032], [5.459, 2.337, 21.371], [5.458, 3.803, 19.982], [5.475, 1.366, 17.549], [7.166, 5.129, 18.2], [10.709, 8.737, 21.81], [7.513, 7.421, 17.138], [9.002, 1.184, 17.603], [7.207, 8.74, 21.797], [5.623, 6.409, 17.677], [5.459, 7.589, 21.366], [7.3, 5.407, 14.47], [7.207, 3.49, 21.806], [9.541, 2.114, 15.792], [1.955, 3.8, 19.982], [10.706, 6.295, 21.745], [8.965, 9.049, 19.984], [10.957, 9.204, 16.458], [10.704, 4.919, 20.275], [10.706, 3.488, 21.802], [10.411, 7.462, 17.361], [10.751, 5.04, 18.155], [8.927, 6.113, 17.68], [3.706, 4.921, 20.275], [10.81, 10.408, 18.144], [3.712, 8.739, 21.796], [3.722, 9.321, 16.063], [10.712, 1.047, 21.754], [10.761, 3.678, 16.448], [2.29, 8.222, 17.095], [3.706, 3.489, 21.802], [3.712, 10.172, 20.271], [8.964, 1.074, 19.797], [5.46, 6.324, 19.789], [5.206, 8.192, 16.945], [1.957, 2.336, 21.374], [3.713, 1.048, 21.739], [7.344, 2.343, 17.392], [8.95, 9.994, 16.422], [7.1, 10.349, 18.096], [7.041, 3.902, 15.707], [7.209, 4.921, 20.276], [8.955, 3.796, 19.982], [1.956, 7.586, 21.374], [7.461, 2.867, 14.048], [1.744, 5.422, 15.992], [8.956, 6.324, 19.793], [1.771, 6.448, 17.689], [3.705, 5.575, 12.214], [1.998, 10.55, 16.062], [1.954, 1.078, 19.793], [2.022, 2.756, 16.154], [7.216, 10.172, 20.271], [7.063, 9.221, 16.37], [2.819, 6.358, 14.364], [8.984, 4.696, 16.286], [10.081, 2.858, 13.255], [5.521, 10.505, 15.948], [10.507, 8.785, 14.591], [5.388, 5.215, 16.169], [7.567, 6.74, 13.427], [8.93, 1.911, 14.12], [7.298, 4.3, 12.504]]}, "run_times": ["melt and quench of 2 cells with the learned potential PET-MAD, 64 runs (153 atoms): 1,910 to 5,342 s each on 4 vCPUs (AMD EPYC, Intel Xeon).", "r²SCAN relaxation, 128 runs (153 atoms): 105 to 599 s each on 16 vCPUs (AMD EPYC, Intel Xeon).", "HSE06 single point, 3 runs (153 atoms): 315 to 392 s each on 16 vCPUs (AMD EPYC)."]}